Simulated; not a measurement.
{"formula": "Mg30NiVO32", "space_group": "P4/mmm", "property": "phonon spectrum", "method": {"name": "harmonic phonons by finite displacements in r²SCAN+U", "program": "The DFT code for the forces and phonopy 4.13 for the interpolation, with our own scripts for the force constants and sums", "known_error": "In our tests of r²SCAN on magnetic insulators, mostly with a U, the highest optical frequency at Γ, without any longitudinal shift, was typically 1% from the measured one and at worst 35% (17 crystals), and the entropy, which lacks the spins' part, up to 22% too low (4)."}, "notes": ["The force constants are from frozen waves at 6 distinct wavevectors, on a superlattice that is at least 16 Å across.", "The LO–TO splitting is from Born charges and ε∞ found by perturbation theory with PBEsol+U, on the crystal as relaxed in PBEsol+U, with a U of 6.2 eV on Ni and 2.4 eV on V, so the longitudinal modes and the highest frequency are less sure than the rest.", "The optical frequencies at Γ are without the shift of the longitudinal modes.", "The sums over the modes are given whether or not the crystal survives to each temperature, and leave out anharmonicity, thermal expansion and the spins' part.", "But for a few atoms, the crystal's cell is nearly 32 copies of a smaller one.", "The smaller cell's bands and phonon branches are folded into this one's zone, so a gap may be direct, or a state or mode lie at Γ, only by that folding.", "An instability between the calculated wavevectors could be missed, as could a weak one to a uniform strain.", "The Debye temperature is that of a Debye spectrum with the same mean frequency, and can lie far from the usual one, which rests on the sound waves.", "The dispersion's lines are in the reciprocal axes of the conventional cell, and run from Γ up to the wave that doubles the primitive cell. A point with * is interpolated, which is least sure for the lowest branches, and can make a real mode imaginary. At ζ = 0 the longitudinal modes have their shift for that direction. Only the lowest and the highest modes are listed, and … stands for the rest.", "The remaining notes are on the crystal's structure and ground state.", "In our tests on oxides, the gap in r²SCAN with a U missed measured ones by 0.5 eV on average, and was about as often too wide as too narrow.", "r²SCAN+U can choose the wrong magnetic order, or give one to a crystal that really has none."], "caution": "The crystal's structure or ground state is in some doubt; see the notes after the results.", "structure": {"cell": {"a": 8.417, "c": 8.417}, "sites": [["Mg", "1a", 0, 0, 0], ["Mg", "1c", 0.5, 0.5, 0], ["Mg", "2e", 0, 0.5, 0.5], ["Mg", "2f", 0, 0.5, 0], ["Mg", "4j", 0.2499, 0.2499, 0], ["Mg", "4k", 0.249, 0.249, 0.5], ["Mg", "8s", 0.2495, 0, 0.2505], ["Mg", "8t", 0.2494, 0.5, 0.2496], ["Ni", "1b", 0, 0, 0.5], ["V", "1d", 0.5, 0.5, 0.5], ["O", "2g", 0, 0, 0.2487], ["O", "2h", 0.5, 0.5, 0.2455], ["O", "4i", 0, 0.5, 0.2497], ["O", "4l", 0.2497, 0, 0], ["O", "4m", 0.2507, 0, 0.5], ["O", "4n", 0.2495, 0.5, 0], ["O", "4o", 0.2453, 0.5, 0.5], ["O", "8r", 0.25, 0.25, 0.2504]], "relaxed_in": "r²SCAN+U (U = 2.4 eV on Ni and 1 eV on V)", "starting_structure": "a calculated one from the Materials Project"}, "values": {"has_imaginary_modes": false, "highest_frequency_cm-1": 697, "optical_frequencies_at_gamma_cm-1": [191, 196, 196, 208, 208, 213, 217, 217, 218, 218, 220, 222, 236, 246, 246, 265, 265, 266, 266, 266, 266, 267, 267, 269, 269, 272, 272, 275, 275, 275, 277, 277, 286, 288, 288, 289, 289, 292, 292, 292, 308, 316, 319, 319, 320, 320, 323, 324, 325, 325, 326, 326, 326, 328, 328, 329, 339, 344, 344, 344, 346, 347, 348, 360, 360, 361, 361, 361, 362, 363, 363, 370, 370, 370, 371, 372, 372, 372, 372, 373, 373, 375, 375, 376, 376, 377, 378, 378, 379, 379, 379, 380, 398, 398, 399, 405, 406, 406, 406, 408, 411, 412, 412, 412, 412, 413, 419, 420, 420, 420, 420, 420, 420, 421, 421, 421, 422, 424, 424, 424, 427, 430, 430, 430, 441, 441, 445, 448, 449, 449, 452, 452, 453, 453, 454, 454, 454, 459, 459, 460, 461, 461, 461, 468, 469, 475, 479, 479, 498, 498, 498, 499, 499, 502, 502, 503, 503, 507, 507, 507, 529, 532, 532, 549, 553, 553, 553, 572, 574, 574, 579, 582, 582, 587, 588, 588, 589, 589, 591, 594, 601, 601, 613, 617, 618, 618, 634, 634, 635], "highest_longitudinal_frequency_at_gamma_cm-1": 695, "frequencies_at_zone_boundary_cm-1": {"X": [118, 119, 121, 121, 171, 177, 208, 209, 212, 222, 229, 230, 232, 235, 235, 237, 240, 241, 254, 254, 259, 261, 261, 263, 264, 269, 270, 271, 271, 271, 271, 274, 274, 276, 276, 277, 284, 286, 288, 289, 291, 291, 298, 299, 300, 301, 302, 304, 304, 305, 313, 317, 317, 318, 319, 319, 319, 321, 342, 344, 347, 348, 356, 356, 360, 360, 362, 362, 362, 363, 363, 363, 364, 365, 367, 367, 368, 369, 370, 371, 372, 388, 388, 390, 391, 392, 394, 394, 394, 397, 400, 400, 401, 401, 402, 403, 405, 405, 406, 406, 406, 406, 407, 407, 408, 408, 408, 409, 409, 410, 411, 411, 412, 414, 418, 420, 421, 422, 425, 425, 426, 426, 428, 429, 429, 430, 431, 433, 437, 437, 439, 439, 440, 443, 445, 450, 451, 454, 460, 461, 461, 470, 472, 472, 473, 476, 476, 477, 480, 481, 483, 484, 486, 488, 488, 489, 490, 491, 505, 505, 522, 527, 527, 530, 530, 533, 535, 537, 538, 538, 538, 543, 563, 570, 585, 588, 589, 591, 593, 595, 602, 610, 620, 622, 622, 623, 630, 632, 635, 642, 686, 690], "Z": [118, 118, 121, 121, 168, 182, 201, 210, 210, 228, 228, 231, 232, 236, 236, 239, 246, 246, 247, 249, 256, 256, 260, 260, 260, 269, 271, 271, 271, 272, 272, 275, 275, 276, 276, 285, 285, 287, 287, 290, 291, 292, 295, 301, 301, 301, 303, 304, 304, 306, 308, 314, 314, 317, 319, 323, 325, 325, 333, 333, 345, 357, 357, 359, 360, 362, 362, 362, 362, 364, 364, 366, 366, 366, 367, 367, 368, 368, 370, 370, 371, 388, 390, 391, 391, 393, 393, 393, 394, 398, 398, 398, 400, 400, 402, 402, 405, 405, 405, 405, 405, 407, 407, 408, 408, 409, 409, 409, 410, 410, 411, 413, 413, 414, 418, 418, 423, 423, 425, 425, 425, 426, 427, 430, 430, 432, 432, 433, 435, 435, 439, 439, 443, 445, 449, 449, 452, 452, 459, 462, 462, 464, 468, 468, 470, 470, 479, 479, 480, 483, 485, 487, 490, 490, 490, 491, 491, 492, 502, 502, 515, 526, 526, 530, 530, 533, 535, 535, 541, 541, 541, 545, 555, 574, 587, 587, 589, 595, 595, 599, 599, 610, 610, 612, 628, 628, 629, 631, 638, 641, 681, 695], "M": [143, 143, 150, 155, 165, 172, 174, 174, 210, 210, 230, 233, 233, 239, 239, 244, 244, 245, 251, 253, 256, 256, 258, 258, 259, 259, 259, 260, 270, 273, 273, 278, 283, 283, 289, 289, 290, 291, 293, 293, 293, 294, 294, 294, 295, 296, 297, 300, 301, 305, 305, 306, 306, 309, 310, 310, 316, 316, 328, 330, 330, 330, 330, 335, 373, 373, 380, 380, 381, 382, 385, 386, 386, 389, 389, 389, 390, 390, 391, 391, 391, 392, 392, 392, 392, 393, 393, 393, 394, 394, 394, 394, 396, 396, 398, 402, 402, 402, 404, 404, 410, 410, 410, 410, 410, 410, 411, 412, 413, 415, 415, 415, 415, 416, 416, 417, 417, 418, 421, 421, 422, 422, 427, 429, 430, 431, 431, 433, 434, 434, 435, 437, 437, 437, 438, 442, 445, 445, 450, 450, 450, 454, 454, 455, 455, 456, 461, 461, 478, 479, 484, 484, 485, 487, 488, 489, 496, 496, 503, 505, 520, 525, 525, 526, 544, 544, 545, 545, 550, 551, 553, 553, 553, 559, 559, 562, 562, 563, 568, 575, 618, 619, 628, 628, 630, 630, 631, 646, 677, 677, 683, 694], "R": [144, 147, 149, 149, 162, 169, 177, 177, 209, 213, 231, 232, 233, 241, 241, 241, 242, 249, 252, 252, 253, 253, 254, 256, 257, 257, 260, 266, 270, 274, 277, 277, 282, 283, 289, 290, 290, 292, 293, 293, 293, 294, 294, 294, 294, 296, 296, 299, 300, 303, 304, 307, 307, 308, 310, 311, 319, 323, 323, 327, 329, 330, 330, 331, 373, 375, 376, 378, 378, 384, 384, 384, 385, 388, 388, 389, 389, 389, 390, 390, 390, 390, 392, 393, 393, 394, 394, 395, 395, 395, 397, 398, 399, 401, 402, 402, 402, 403, 404, 405, 406, 406, 408, 410, 410, 411, 411, 412, 413, 413, 413, 414, 417, 417, 417, 417, 419, 419, 420, 420, 422, 422, 426, 427, 427, 430, 431, 432, 432, 434, 434, 436, 436, 437, 439, 441, 449, 449, 450, 452, 452, 453, 454, 454, 455, 455, 471, 472, 475, 475, 477, 478, 486, 486, 486, 489, 497, 498, 501, 506, 520, 525, 526, 526, 545, 546, 546, 546, 547, 549, 551, 553, 554, 555, 559, 563, 565, 566, 566, 577, 614, 616, 628, 630, 631, 633, 634, 642, 678, 682, 683, 688], "A": [168, 168, 168, 180, 180, 180, 181, 181, 183, 183, 183, 184, 184, 186, 192, 194, 239, 240, 240, 264, 264, 264, 276, 276, 278, 280, 280, 281, 281, 282, 282, 282, 283, 283, 283, 283, 285, 287, 289, 292, 296, 296, 308, 315, 322, 322, 323, 324, 326, 326, 327, 328, 328, 329, 329, 330, 330, 330, 330, 330, 331, 331, 331, 331, 331, 331, 332, 332, 332, 333, 333, 347, 382, 383, 385, 385, 386, 387, 387, 387, 387, 388, 388, 388, 391, 392, 396, 399, 404, 404, 404, 406, 406, 407, 409, 409, 410, 410, 410, 410, 410, 413, 413, 413, 413, 413, 414, 415, 415, 417, 418, 425, 425, 427, 427, 428, 430, 433, 435, 436, 436, 436, 436, 436, 438, 438, 438, 438, 438, 439, 440, 440, 440, 440, 441, 441, 442, 446, 446, 447, 450, 450, 450, 450, 450, 452, 452, 452, 453, 453, 453, 453, 454, 458, 461, 464, 464, 464, 503, 503, 544, 544, 546, 551, 554, 554, 554, 554, 554, 560, 560, 562, 563, 563, 563, 563, 565, 565, 567, 567, 568, 568, 570, 588, 671, 671, 673, 678, 680, 680, 680, 694]}, "dispersion_cm-1": {"(ζ, 0, 0)": {"ζ = 0": [0, 0, 0, 191, 196, 196, 208, 208, 213, 217, 217, 218, 218, 220, 222, 236, 246, 246, 265, 265, 266, 266, 266, "…", 618, 618, 634, 634, 635, 694], "ζ = 1/4*": [62, 62, 90, 169, 169, 198, 206, 207, 213, 220, 220, 228, 229, 233, 236, 238, 246, "…", 625, 635, 638, 664, 695], "ζ = 1/2": [118, 119, 121, 121, 171, 177, 208, 209, 212, 222, 229, 230, 232, 235, 235, "…", 632, 635, 642, 686, 690]}, "(ζ, ζ, 0)": {"ζ = 0": [0, 0, 0, 191, 196, 196, 208, 208, 213, 217, 217, 218, 218, 220, 222, 236, 246, 246, 265, 265, 266, 266, 266, "…", 618, 618, 634, 634, 635, 694], "ζ = 1/4*": [75, 88, 133, 168, 176, 177, 186, 200, 215, 219, 220, 224, 230, 234, 237, "…", 639, 646, 662, 668, 696], "ζ = 1/2": [143, 143, 150, 155, 165, 172, 174, 174, 210, 210, 230, 233, 233, 239, 239, 243, 244, 245, 251, 253, "…", 631, 646, 677, 677, 683, 694]}, "(0, 0, ζ)": {"ζ = 0": [0, 0, 0, 191, 196, 196, 208, 208, 213, 217, 217, 218, 218, 220, 222, 236, 246, 246, 265, 265, 266, 266, 266, 266, "…", 618, 618, 634, 634, 635, 695], "ζ = 1/4*": [62, 62, 90, 170, 170, 194, 206, 206, 220, 220, 222, 224, 233, 234, 234, 234, 246, 246, 247, 253, 260, 260, "…", 624, 624, 636, 638, 662, 696], "ζ = 1/2": [118, 118, 121, 121, 168, 182, 201, 210, 210, 228, 228, 231, 232, 236, 236, 239, 246, 246, 247, 249, 256, 256, "…", 631, 638, 641, 681, 695]}}, "density_of_states": {"bin_width_cm-1": 40, "percent_of_modes": [0, 0, 1, 1, 2, 4, 8, 12, 6, 14, 20, 10, 5, 6, 5, 3, 2, 1]}, "mean_frequency_cm-1": 397, "mean_frequency_by_element_cm-1": {"Mg": 351, "Ni": 230, "V": 293, "O": 449}, "debye_temperature_of_the_mean_frequency_K": 762, "widest_gap_cm-1": 0, "zero_point_energy_meV_per_atom": 73.9, "vibrational_free_energy_meV_per_atom": {"50 K": 74, "100 K": 74, "200 K": 69, "298 K": 59, "600 K": -9, "1000 K": -154}, "vibrational_entropy_J_per_K_mol_atoms": {"50 K": 0.1, "100 K": 1.4, "200 K": 7.3, "298 K": 13.6, "600 K": 28.4, "1000 K": 40.5}, "isochoric_heat_capacity_J_per_K_mol_atoms": {"50 K": 0.5, "100 K": 4.1, "200 K": 13.4, "298 K": 18.4, "600 K": 23.0, "1000 K": 24.2}, "isochoric_specific_heat_at_298_K_J_per_g_K": 0.871, "mean_on_site_force_constant_N_per_m": {"Mg": 192, "Ni": 206, "V": 292, "O": 201}, "rms_displacement_along_one_axis_at_298_K_Å": {"Mg": 0.063, "Ni": 0.058, "V": 0.053, "O": 0.063}, "rms_displacement_along_one_axis_at_0_K_Å": {"Mg": 0.047, "Ni": 0.037, "V": 0.036, "O": 0.051}, "rms_displacement_by_axis_at_298_K_Å": {"Mg": {"c": 0.063, "perpendicular to c": 0.063}, "Ni": {"c": 0.059, "perpendicular to c": 0.058}, "V": {"c": 0.053, "perpendicular to c": 0.053}, "O": {"c": 0.063, "perpendicular to c": 0.063}}}, "ground_state": {"method": "r²SCAN+U", "program": "dft", "energy_above_hull_meV_per_atom": 16, "magnetic_order": "ferromagnetic", "kind_of_order_is_decided_in_this_method": false}, "notes_on_the_results": {"notes": ["The zone's boundary is listed only where a wave doubles the cell. The softest mode there has 53% of its kinetic energy on Mg, 34% on O and 13% on Ni, and moves the atoms mostly perpendicular to c. Ni moves furthest.", "The spectrum has no gap wider than 6 cm⁻¹.", "The forces are those of its calculated ferromagnetic order at 0 K.", "The remaining notes are on the crystal's structure and ground state.", "The lowest calculated mixture of competing phases rests on the fitted energy of Ni, with which that metal's compounds are usually off by 0.1 eV for each of its atoms, and seldom by over 0.3. Alloys and other metal-rich compounds of Ni are left out in r²SCAN+U, and one of them might lower the mixture.", "The magnetic order is undecided, since the lowest states are too close to rank with confidence."]}, "run_times": {"this_property": ["r²SCAN+U single point, 149 runs (spin-polarised): from 28 s (64 atoms, 4×4×4 k-mesh) to 10 min (128 atoms, 32 k-points) on 16 vCPUs, summing to 13 h.", "PBEsol+U single point, 2 runs (64 atoms, spin-polarised): 17 s (3×3×3 k-mesh) and 19 s (5×5×5 k-mesh) on 16 vCPUs.", "PBEsol+U relaxation (64 atoms, 3×3×3 k-mesh, spin-polarised, 5 steps): 13 s on 16 vCPUs (AMD EPYC).", "PBEsol+U single point with band energies, 2 runs (64 atoms, 5×5×5 k-mesh, spin-polarised): 42 s (bands at 55 k-points) and 2.1 min (bands at 52 k-points) on 16 vCPUs.", "PBEsol+U DFPT permittivity and Born charges with their ground state (64 atoms, 36 k-points, further k-points of its own for the field's response, spin-polarised): 5.3 min on 16 vCPUs (Intel Xeon).", "phonopy, phonon spectrum and thermal properties from given force constants (64 atoms): 13 s on 4 vCPUs (AMD EPYC).", "phonopy, phonon density of states from given force constants (64 atoms): 5 s on 4 vCPUs (AMD EPYC).", "phonopy, phonon dispersion from given force constants (64 atoms): 4 s on 4 vCPUs (AMD EPYC).", "Together these used 211 vCPU-hours."]}}